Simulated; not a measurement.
{"formula": "BaNpTcO6", "space_group": "P312", "property": "orbital make-up of the electronic states", "method": {"name": "r²SCAN+U (U = 1 eV on Np), with Löwdin's projections of the states", "program": "dft", "known_error": "We haven't tested it with a U on an f shell, and without a U another choice of orbitals often changes a share by 10 to 60% of itself, and typically moves a centre by 0.1 eV, or by 0.3 for an early metal's d and 0.7 for a metal's p."}, "notes": ["The DFT code projects the states on free atoms' orbitals, made orthogonal by Löwdin's method, and our own script averages over energy, so counts and shares are approximate.", "A shell's centre is the mean energy of the middle 80% of its filled states, over all its element's atoms, and its marks are the means around their 10% and 90% points. Its count includes its share of the bonds, so a formally empty shell has one too.", "What a shell has below the lowest energy that is counted, as in the 2s bands of N, O and F, is left out, so its count can be short.", "Energies are from the valence-band top, and states are counted down to −12 eV, or −17 for Ba 5p. A shell may have gaps between its marks, so its centre is a mean and needn't be a level. Weight in a distant band can pull a mark far out, and the centre too.", "The U lowers the filled states of the shell that it acts on and raises the empty ones, so these figures depend on its size.", "In reality the 5f states of Np are much changed by spin–orbit coupling and by correlation, which are left out, so their figures are only a rough guide.", "The shares of the highest filled and the lowest empty state are means over any states that are degenerate with them. Those within 0.3 eV can differ, since a flatter band nearby can outweigh that state.", "The rest of the states lies in shells that aren't named, such as most elements' outer s, or in no orbital, as between the atoms. Most metals' empty p shells aren't projected on, so their neighbours' counts and shares take in part of that weight.", "The empty d shell of Ba is projected on for the shares, and not for the counts.", "The d shells of Ba and Np are wide enough to take in part of the neighbours' states, so their weight in the filled states can be too high.", "These states are calculated without spin–orbit coupling, which would split Ba 5p.", "The remaining notes are on the crystal's structure and ground state.", "The ground state's moments on neptunium are the spins alone, without the orbital moments that spin–orbit coupling brings. The real moments on neptunium, and their order, may be quite different, or they may vanish.", "With spin–orbit coupling a gap in r²SCAN+U is usually too narrow, so it needn't be nearer the real one than the gap without.", "r²SCAN+U can choose the wrong magnetic order, or give one to a crystal that really has none."], "caution": "The crystal's structure or ground state is in some doubt; see the notes after the results.", "values": {"filled_shells": {"Ba 5p": {"electrons_per_atom": 5.9, "centre_eV": -11.7, "lower_mark_eV": -11.8, "upper_mark_eV": -10.7}, "Np 6d": {"electrons_per_atom": 1.6, "centre_eV": -4.83, "lower_mark_eV": -5.9, "upper_mark_eV": -3.0}, "Np 5f": {"electrons_per_atom": 3.6, "centre_eV": -2.65, "lower_mark_eV": -4.5, "upper_mark_eV": -1.1}, "Tc 4d": {"electrons_per_atom": 4.7, "centre_eV": -3.65, "lower_mark_eV": -5.9, "upper_mark_eV": -0.2}, "O 2p": {"electrons_per_atom": 4.7, "centre_eV": -3.74, "lower_mark_eV": -5.6, "upper_mark_eV": -2.0}}, "shares_within_0.3_eV_of_the_valence_band_top_percent": {"Tc 4d": 49, "O 2p": 39, "Np 5f": 7, "Ba 5d": 2, "Np 6d": 1, "the rest": 2}, "shares_within_0.3_eV_of_the_conduction_band_bottom_percent": {"Np 5f": 75, "Tc 4d": 12, "O 2p": 10, "Ba 5d": 1, "the rest": 1}, "shares_of_the_highest_filled_state_percent": {"Tc 4d": 43, "O 2p": 43, "Np 5f": 9, "Ba 5d": 3, "the rest": 2}, "shares_of_the_lowest_empty_state_percent": {"Np 5f": 59, "Tc 4d": 33, "O 2p": 5, "Np 6d": 2, "Ba 5d": 1, "the rest": 1}}, "structure": {"cell": {"a": 5.443, "c": 5.774}, "sites": [["Ba", "1a", 0, 0, 0], ["Np", "1d", "1/3", "2/3", 0.5], ["Tc", "1f", "2/3", "1/3", 0.5], ["O", "6l", 0.3759, 0.0101, 0.3087]], "relaxed_in": "r²SCAN+U (U = 1 eV on Np)", "starting_structure": "a calculated one from the Alexandria database"}, "ground_state": {"method": "r²SCAN+U", "program": "dft", "energy_above_hull_meV_per_atom": 104, "magnetic_order": "antiferromagnetic", "kind_of_order_is_decided_in_this_method": false}, "notes_on_the_results": {"notes": ["The highest energy at which Ba 5p holds most of the states is −11.48 eV, and the next band begins 5.35 eV above that.", "The remaining notes are on the crystal's structure and ground state.", "The magnetic order is undecided, since the lowest states are too close to rank with confidence.", "The gap depends on the order: in r²SCAN+U and on the same k-points, another state, with a net moment of 4.0 μB per formula unit, has a gap that is 0.07 eV narrower.", "The electrons with a U may settle in several states, and this is the lowest that a search found in this cell.", "The crystal has moments on Tc, which has no U, and in our tests on such compounds the gap in r²SCAN+U was typically a third of HSE06's."]}, "run_times": {"this_property": ["r²SCAN+U single point with density of states, 2 runs (18 atoms, 108 k-points, 720-point k-mesh for the density of states, spin-polarised): 74 to 81 s each on 16 vCPUs (Intel Xeon).", "Of these, the runs added for the analysis of the shells (methods run: r²SCAN+U) used 20 vCPU-minutes.", "Of these, the runs added for the analysis of the band edges (methods run: r²SCAN+U) used 22 vCPU-minutes.", "A calculation may also rest on runs that weren't added for it."]}}